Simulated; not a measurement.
{"formula": "TlVSbCl6", "space_group": "P312", "property": "relaxed structure and formation energy", "method": {"name": "r²SCAN+U+rVV10 (U = 1 eV on V)", "program": "our DFT code", "known_error": "On oxides and halides with a U in our tests, it missed measured formation enthalpies by 0.03 eV per atom and volumes by 2% on average. Its competing phases and elements may have used any of our builds. Put on one zero, their energies agreed within 0.13 meV per atom in nine of ten, but about one magnetic run in fifty ended in another state."}, "notes": ["A learned potential took the relaxation's first steps, and DFT finished it. No distortion of lower symmetry was looked for, except any that an order of spins or orbitals brings, so the crystal may be unstable against one.", "The values with spin–orbit coupling rest on a further run, with no atom moved and the spins started along c. All the others leave it out. In our tests on six compounds, our DFT code and VASP differed by 0.01 eV per atom on average in the coupling's effect on the formation energy.", "The hull is built from a list of measured and predicted phases of these elements, in the same method. Most of those were relaxed by a learned potential and then loosely by DFT, which in a few left the potential's cell as it was.", "The energies of the metals with a U, and of O₂, F₂ and Cl₂, each have a shift that is fitted to measured formation enthalpies.", "The formation energy is relative to hcp Tl, V's fitted energy, rhombohedral Sb and Cl₂'s fitted energy.", "Our list of phases has no other structure of this formula, so none was compared.", "Its gap is called direct or indirect in the zone of the magnetic cell, which is twice as large as the crystal's primitive cell and folds its bands.", "In our tests on five chlorides and bromides, the gap in r²SCAN with a U was up to 1.5 eV too narrow.", "With spin–orbit coupling a gap in r²SCAN+U+rVV10 is usually too narrow, so it needn't be nearer the real one than the gap without.", "r²SCAN+U+rVV10 can choose the wrong magnetic order, or give one to a crystal that really has none."], "structure": {"cell": {"a": 6.697, "c": 6.824}, "sites": [["Tl", "1a", 0, 0, 0], ["V", "1d", "1/3", "2/3", 0.5], ["Sb", "1f", "2/3", "1/3", 0.5], ["Cl", "6l", 0.0183, 0.3784, 0.7155]], "relaxed_in": "r²SCAN+U+rVV10 (U = 1 eV on V)", "before_relaxation": {"source": "a calculated one from the Alexandria database", "space_group": "P312", "cell": {"a": 6.783, "c": 7.042}, "sites": [["Tl", "1a", 0, 0, 0], ["V", "1d", "1/3", "2/3", 0.5], ["Sb", "1f", "2/3", "1/3", 0.5], ["Cl", "6l", 0.0219, 0.3822, 0.706]]}}, "values": {"formation_energy_eV_per_atom": -1.208, "energy_above_hull_meV_per_atom": 54, "band_gap_eV": 2.33, "gap_is_direct": false, "least_direct_gap_eV": 2.37, "density_g_per_cm3": 3.7, "volume_Å3_per_atom": 29.45, "magnetic_order": "antiferromagnetic", "kind_of_order_is_decided_in_this_method": true, "net_moment_μB_per_formula_unit": 0.0, "formation_energy_with_spin_orbit_eV_per_atom": -1.182, "band_gap_with_spin_orbit_eV": 2.07, "dimensions_of_bonding": 3, "is_polar": false, "nearest_neighbours_Å": {"V–Cl": 2.5, "Sb–Cl": 2.66, "Tl–Cl": 3.15}, "neighbours": {"Tl": "6 Cl at 3.15 Å [TlCl₆ octahedron, angles 86 to 97°]", "V": "6 Cl at 2.50 Å [VCl₆ octahedron, angles 86 to 96°]", "Sb": "6 Cl at 2.66 Å [SbCl₆ octahedron, angles 80 to 96°]", "Cl": "1 V at 2.50 Å, 1 Sb at 2.66 Å (V–Cl–Sb 97°) and 1 Tl at 3.15 Å"}, "shortest_distances_of_other_pairs_Å": {"V–Sb": 3.87}, "lowest_mixture_of_other_formulas": [{"formula": "TlVCl3", "space_group": "Pnma", "share_of_atoms": 0.556, "formation_energy_eV_per_atom": -1.459, "structure_is_by_analogy": true}, {"formula": "SbCl3", "space_group": "Pnma", "share_of_atoms": 0.444, "formation_energy_eV_per_atom": -1.015, "structure_is_from": "the Materials Project"}], "energy_above_that_mixture_meV_per_atom": 54}, "notes_on_the_results": {"notes": ["The lowest orders that were compared lie within 1 meV per magnetic atom of each other, so in this method the crystal would order only below about 10 K, if at all, unless other pairs of spins couple more strongly.", "Through its 6 Cl, Tl shares corners with 6 V and 6 Sb. Through its 6 Cl, V shares edges with 3 Sb, and corners with 6 Tl. Through its 6 Cl, Sb shares edges with 3 V, and corners with 6 Tl.", "Occupations of the d shells' natural orbitals, out of 1 for each spin, with U = 1 eV on V: V, majority 0.99 × 3, 0.15 × 2 and minority 0.12 × 2, 0.03 × 3."]}, "run_times": {"relaxation_and_ground_state": ["The learned potential PET-OMat, first guess at the structure, which DFT may not use (9 atoms): 12 s on 4 vCPUs (Intel Xeon).", "Our DFT code, r²SCAN+U+rVV10 single point, 3 runs (spin-polarised): from 19 s (9 atoms, 4×4×4 k-mesh, light settings) to 23 s (18 atoms, 32 k-points, light settings) on 4 vCPUs (Intel Xeon), summing to 65 s.", "Our DFT code, r²SCAN+U+rVV10 single point, 2 runs (18 atoms, 32 k-points, spin-polarised, light settings): 4 to 11 s each on 16 vCPUs.", "Our DFT code, r²SCAN+U+rVV10 relaxation, 4 runs (spin-polarised): from 5 s (9 atoms, 150 k-points, 2 steps) to 24 s (9 atoms, 4×4×4 k-mesh, 7 steps) on 16 vCPUs, summing to 57 s.", "Our DFT code, r²SCAN+U+rVV10 single point (9 atoms, 4×4×4 k-mesh, light settings): 20 s on 4 vCPUs (Intel Xeon).", "Our DFT code, r²SCAN+U+rVV10 single point with band energies, 4 runs (18 atoms, spin-polarised): from 7 s (12 k-points, bands at 12 k-points) to 73 s (96 k-points, bands at 57 k-points) on 16 vCPUs, summing to 2.1 min.", "Our DFT code, r²SCAN+U+rVV10+SOC single point with band energies, 2 runs (18 atoms, 12 k-points): 39 s (bands at 12 k-points) and 47 s (with a search for the band edges over many further k-points) on 16 vCPUs (Intel Xeon).", "Together these used 82 vCPU-minutes."]}}